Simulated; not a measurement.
{"formula": "Cd4Te3S", "space_group": "Pmn2_1", "property": "point defect", "of": {"defect": "F on S's site"}, "method": {"name": "DD-RSH-CAM supercell at one k-point, with the atoms held where r²SCAN+rVV10 left them after a search in PBEsol, and corrected for its size", "program": "VASP 6.6.1, with our DFT code for the band gap and the permittivities, and pydefect 0.10.1 for the correction", "known_error": "Seventeen donors' levels were 0.19 eV from measured ones on average, but the six deeper than 0.1 eV were 0.4 off and the worst 1.7."}, "notes": ["Charges from +1 to −1 were calculated, in a supercell of 48 atoms whose images lie 10.7 Å apart. There, at one mean-value k-point, away from Γ, VASP relaxed 13 defect structures with PBEsol, and then, with r²SCAN+rVV10, the best at each charge that the defect held. A relaxation stops, often at its first step in the second functional, once it is predicted to gain under 4 meV more in the first or 8 meV in the second, and that gain is counted. One that runs out of steps may have up to 50 meV left. The size correction (after Kumagai and Oba) uses a static permittivity of 9.9 to 10.5 by axis.", "Only the nearest neighbours are listed, so longer bonds may be left out.", "The remaining notes are on the crystal's structure and ground state.", "The gap in r²SCAN+rVV10 is typically 20 to 30% too narrow, by our tests.", "With spin–orbit coupling a gap in r²SCAN+rVV10 is usually too narrow, so it needn't be nearer the real one than the gap without."], "caution": "The crystal's structure or ground state is in some doubt; see the notes after the results.", "values": {"host_band_gap_eV": 2.05, "stable_charges": [1, -1], "transition_levels": [{"charges": "+1/-1", "above_valence_band_eV": 1.61, "below_conduction_band_eV": 0.45}]}, "structure": {"cell": {"a": 8.967, "b": 7.758, "c": 7.35}, "sites": [["Cd", "2a", 0, 0.1373, 0], ["Cd", "2a", 0, 0.8262, 0.4629], ["Cd", "4b", 0.2339, 0.6756, 0.0019], ["Te", "2a", 0, 0.1593, 0.6167], ["Te", "4b", 0.248, 0.3298, 0.1184], ["S", "2a", 0, 0.8284, 0.1166]], "relaxed_in": "r²SCAN+rVV10", "starting_structure": "a calculated one from the Alexandria database"}, "ground_state": {"method": "r²SCAN+rVV10", "program": "our DFT code", "energy_above_hull_meV_per_atom": 14, "magnetic_order": "none"}, "notes_on_the_results": {"notes": ["VASP then ran DD-RSH-CAM on three of the defect's structures and on the perfect cell, with the atoms held. Those are the states that were stable in r²SCAN or might become so, and the hybrid hasn't tested any other charge. The valence-band top is the perfect cell's highest level, moved by r²SCAN's step from its k-point to the true top, and the gap of 2.1 eV is DD-RSH-CAM's by our DFT code. These values leave out spin–orbit coupling, which narrows the ground state's gap by 0.19 eV. DD-RSH-CAM's share of exact exchange falls from 100% at short range to 14% at long range, which is the inverse of the crystal's electronic permittivity, and is half way between at 0.4 Å.", "As the Fermi level rises through the gap, the defect's charge goes from +1 to −1. (+1/−1) lies 1.61 eV above the valence-band top and 0.45 eV below the conduction-band bottom. It takes more than one electron at once (negative U), and there the charge 0 lies 0.25 eV higher.", "Counting from the valence-band top, the study from r²SCAN+rVV10's energies, in HSE06's gap of 1.6 eV, has (+1/−1) at 1.22 eV. That puts (+1/−1) 0.42 eV below HSE06's conduction-band bottom.", "At a charge of +1, it has 3 Cd at 2.33 to 2.38 Å, where S had 4 Cd at 2.55 Å (of which 1 Cd is now 3.88 Å away), and lies 0.6 Å off the site, and one Cd atom has moved 0.8 Å away from the defect's site. At a charge of −1, it has 3 Cd at 2.23 to 2.52 Å, where S had 4 Cd at 2.55 Å (of which 1 Cd is now 3.35 Å away), and lies 1.3 Å off the site, and one Cd atom has moved 0.8 Å towards the defect's site.", "The remaining notes are on the crystal's structure and ground state.", "The ground state's band edges weren't searched for again with spin–orbit coupling, so its gap with that may be too wide."]}, "run_times": {"this_property": ["Our DFT code, r²SCAN DFPT permittivity and Born charges with their ground state (16 atoms, 54 k-points, 250-point k-mesh for the density and further k-points of its own for the field's response): 5.6 min on 16 vCPUs (AMD EPYC).", "Our DFT code, RPA@r²SCAN dielectric matrix at one q-point with its ground state (16 atoms, 2 k-points, 2,133 empty bands, 100 eV screening cutoff): 87 s on 16 vCPUs (AMD EPYC).", "Our DFT code, DD-RSH-CAM single point (16 atoms, 36 k-points): 2.6 min on 32 vCPUs (AMD EPYC).", "Our DFT code, r²SCAN single point, 2 runs (16 atoms): 22 s (3×3×3 k-mesh) and 55 s (96 k-points) on 4 vCPUs (AMD EPYC).", "Our DFT code, r²SCAN single point with band energies (16 atoms, 3×3×3 k-mesh, bands at 57 k-points): 32 s on 16 vCPUs (AMD EPYC).", "Our DFT code, r²SCAN single point with band energies (16 atoms, 3×3×3 k-mesh, bands at 4 k-points): 27 s on 4 vCPUs (AMD EPYC).", "Our DFT code, HSE06 single point (16 atoms, 36 k-points): 2.6 min on 32 vCPUs (AMD EPYC).", "Our DFT code, r²SCAN single point with band energies (16 atoms, 54 k-points, bands at 4 k-points): 31 s on 4 vCPUs (AMD EPYC).", "Our DFT code, r²SCAN DFPT Γ-point phonons, permittivity and Born charges with their ground state (16 atoms, 54 k-points, 250-point k-mesh for the density and further k-points of its own for the field's response): 7.2 min on 16 vCPUs (AMD EPYC).", "pydefect, finite-size charge corrections, 14 runs: 2 to 3 s each on 4 vCPUs, summing to 31 s.", "Its runs, timed or not, include those on the perfect crystal, and the semilocal search for the defect's structures."]}}